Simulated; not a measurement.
{"formula": "Ba7Br2Cl12", "space_group": "P-6", "property": "lattice thermal conductivity", "of": {"temperature_K": 600}, "method": {"name": "the phonons' Boltzmann equation with three-phonon, four-phonon and isotope scattering, and wave-like tunnelling between branches, on forces from r²SCAN+rVV10", "program": "The DFT code, phono3py 4.13 and FourPhonon 1.3, with our own scripts for the force constants", "known_error": "In our tests near 300 K, some in PBEsol, crystals that were too anharmonic for this method or had imaginary modes came out at 0.3 to 4 times the measured value."}, "notes": ["Br and Cl are ordered here on sites with like surroundings, over which a real sample may mix them at random. The conductivity is the ordered model's. Scattering by disorder is left out, so the disordered alloy's may be several times lower, above all where it mixes unlike masses.", "An element's sites are numbered in the order in which the structure lists them.", "Wavevectors q are in the reciprocal axes of the conventional cell.", "The remaining notes are on the crystal's structure and ground state.", "The gap of a halide in r²SCAN+rVV10 is typically 25 to 35% too narrow, by our tests."], "caution": "Some of these results are doubtful; see the notes after them.", "values": {"conductivity_W_per_m_K": null}, "structure": {"cell": {"a": 12.467, "c": 4.704}, "sites": [["Ba", "1a", 0, 0, 0], ["Ba", "3j", 0.4161, 0.1241, 0], ["Ba", "3k", 0.1272, 0.7118, 0.5], ["Br", "1c", "1/3", "2/3", 0], ["Br", "1f", "2/3", "1/3", 0.5], ["Cl", "3j", 0.1165, 0.2785, 0], ["Cl", "3j", 0.4335, 0.3753, 0], ["Cl", "3k", 0.0487, 0.437, 0.5], ["Cl", "3k", 0.2217, 0.127, 0.5]], "relaxed_in": "r²SCAN+rVV10", "starting_structure": "a calculated one from the Alexandria database"}, "ground_state": {"method": "r²SCAN+rVV10", "program": "dft", "energy_above_hull_meV_per_atom": 28, "magnetic_order": "none"}, "notes_on_the_results": {"notes": ["The conductivity isn't settled, since in displacements as large as thermal motion's at 600 K the cubic forces are 30.2% of the harmonic ones, and we trust force constants of the lattice at rest only up to 30%. The fitted force constants give no imaginary phonon.", "Its phonons' widths are on average 18.1% of their frequencies, counting none as over 100%, where we trust this perturbation theory only up to 8%. Without four-phonon scattering, whose calculated rates are unsure once they are so high, the mean width would be 8.9%. The solution itself came to 0.32 W/(m K), as a mean over directions. That and the figures below may be far off, and count as no values. In our tests, crystals that were too anharmonic mostly came out at 0.4 to 0.9 times their measured conductivities, but CuI at 4 times. The force constants were fitted to the forces in 68 randomly displaced supercells, with Born charges found by perturbation theory with r²SCAN.", "By direction, the solution came to 0.32 W/(m K) in the plane of a and b, and 0.33 along c.", "The heat capacity is 1.36 MJ/(m³ K). In displacements as large as classical thermal motion's, the cubic forces are 30% of the harmonic ones. The strongest bonds set that figure, which says little of a loosely held atom. Over all the modes, most of which carry little heat, the phonons' widths are on average 18.1% of their frequencies, and would be 8.9% without four-phonon scattering. Four-phonon collisions make 32% of the scattering of those that carry the heat.", "Half of the heat is carried by phonons below 27 cm⁻¹, and nine tenths below 128, in a spectrum that reaches 233. Half is carried by free paths of over 2.0 nm, in modes that hold 0.76% of the heat capacity. Half is carried by phonons that are faster than 1.6 km/s, and half by those that live longer than 1.3 ps. These medians follow whichever modes still carry the heat, so more scattering can raise them.", "By frequency, in steps of 20 cm⁻¹ from zero, the shares of the heat are 27, 37, 7, 10, 5, 3, 2, 1, 2 and 2%, with 3% above 200. By branch, counted from the lowest at each wavevector, the first 6 carry 18, 25, 18, 2, 1 and 1%, and the other 57 together 34%.", "These are the 8 modes with the largest shares of the heat on this mesh of 325 wavevectors, each with its number of equivalent wavevectors, its frequency, speed and lifetime, and their joint share: branch 3 at q = (1/5, 0, 0), ×6, 23 cm⁻¹, 3.5 km/s, 3.9 ps, 11.7%; branch 2 at q = (1/5, 0, 1/13), ×12, 15 cm⁻¹, 1.8 km/s, 7.1 ps, 9.4%; branch 1 at q = (1/5, 0, 0), ×6, 11 cm⁻¹, 1.7 km/s, 6.5 ps, 4.9%; branch 1 at q = (1/5, 0, 1/13), ×12, 14 cm⁻¹, 1.7 km/s, 3.0 ps, 3.6%; branch 3 at q = (0, 0, 1/13), ×2, 18 cm⁻¹, 3.3 km/s, 2.8 ps, 2.4%; branch 2 at q = (1/5, 0, 0), ×6, 11 cm⁻¹, 1.7 km/s, 3.0 ps, 2.2%; branch 2 at q = (1/5, 1/5, 1/13), ×12, 21 cm⁻¹, 1.7 km/s, 2.2 ps, 2.2%; branch 2 at q = (1/5, 0, 2/13), ×12, 22 cm⁻¹, 1.7 km/s, 2.3 ps, 2.1%. The modes nearest Γ also stand for the longer waves that the mesh misses, so their shares, and those of the lowest frequencies, depend on the mesh. The four-phonon rates are sampled at random, so the lifetime and share of a mode that is scattered mostly that way can be far off.", "It would be 21% higher without four-phonon scattering, the same with one isotope of each element, and the same by relaxation times, which treat every collision as resisting the flow. Tunnelling between modes gives 72% of it, or 0.23 W/(m K), which is left out of the shares of the heat above. Our own correction for the longest sound waves, which phono3py's mesh samples poorly, gives 4% of the conductivity. In grains of 100 nm, whose walls scatter every phonon, it is 0.32 W/(m K), or 100% as much. That includes 0.23 W/(m K) of tunnelling, which was calculated again with the walls' scattering added to the modes' widths. Of the heat in those grains, tunnelling aside, half is carried below 28 cm⁻¹ and nine tenths below 134, and the lowest three branches carry 60%. With tunnelling, the conductivity within such a grain is 0.31 W/(m K) along a, 0.31 along b and 0.33 along c. Tunnelling isn't calculated again for the mean values without four-phonon scattering and with one isotope of each element, but is held at 0.23 W/(m K).", "By the fitted force constants, the lowest optical mode at Γ is 39 cm⁻¹, moving the atoms mostly along c, with 52% of its kinetic energy on Ba (47% on Ba1) and 46% on Br (45% on Br1); and the lowest mode of the waves that double the cell, at M, is 24 cm⁻¹, moving the atoms mostly along c, with 67% of its kinetic energy on Ba (32% on Ba2 and 24% on Ba3), 23% on Cl and 10% on Br (10% on Br1). Under 40 cm⁻¹ the fit can be off by tens of cm⁻¹, and can hide a weak instability. A mode can be low because its atoms are heavy, so these shares needn't show which atom is held most loosely.", "At 600 K its phonons are strongly damped. Heat then also shifts their frequencies, which is left out, and can change the value by a third or more.", "A separate calculation of its harmonic spectrum, by frozen waves, found no imaginary mode at its own wavevectors."]}, "run_times": {"this_property": ["Drawing of randomly displaced supercells: 1 s on 4 vCPUs (Intel Xeon).", "r²SCAN+rVV10 single point, 64 runs: from 6 s (84 atoms, 1 k-point) to 57 s (105 atoms, 3 k-points) on 16 vCPUs, summing to 22 min.", "r²SCAN+rVV10 single point, 8 runs (63 atoms, 1 k-point): 29 to 35 s each on 4 vCPUs (Intel Xeon), summing to 4.2 min.", "r²SCAN DFPT permittivity and Born charges with their ground state (21 atoms, 20 k-points, further k-points of its own for the field's response): 23 s on 16 vCPUs (Intel Xeon).", "phono3py and FourPhonon, phonon Boltzmann transport with three-phonon scattering and randomly sampled four-phonon processes, after a fit of force constants to given forces (21 atoms, 325 three-phonon q-points): 2.7 min on 16 vCPUs (AMD EPYC).", "Together these used 7.0 vCPU-hours."]}}